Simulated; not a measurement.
{"step": "Si–Si + H₂ → Si–H + H–Si", "site": "a vacancy of O", "place": "0.8 Å into the amorphous SiO₂ from interface 2, the first interface of SiO₂ with HfO₂", "stack": "Al-doped HfO₂/SiO₂ on Si(001)", "series": ["the reactions of one O vacancy (at O267, a vacancy of O) in a stack of Al-doped HfO₂/SiO₂ on Si(001), by the reagent", "the step Si–Si + H₂ → Si–H + H–Si, at the O vacancy of amorphous SiO₂ in a stack of Al-doped HfO₂/SiO₂ on Si(001), by its depth at interface 2, the first interface of SiO₂ with HfO₂"], "model": "The clean cell has 290 atoms and is 10.9 × 10.9 Å in the plane. It repeats 16 Å of Si, 6 Å of amorphous SiO₂, 11 Å of amorphous HfO₂ and 5 Å of amorphous SiO₂, with no vacuum. The cell is a periodic stack of 16 Å of Si(001), at its own r²SCAN lattice in the plane, and 11 Å of amorphous HfO₂, of about 9.2 g/cm³, with 6 Å of amorphous SiO₂ between them on each side. Two Al atoms (1.7×10¹⁴ cm⁻²) lie at each interface of the SiO₂ with the HfO₂, as a dipole layer. The channel's two faces have 24 Si–O and 4 Si–H bonds, and 2 Si–Si between their own atoms. The film has just enough oxygen to close every shell. The learned potentials NEP89 and PET-MAD melted the film and cooled it over about 160 ps, with restraints that kept the faces' chosen bonds, the layers and a small dipole, and kept it from crystallising. It was chosen from several such quenches for a clean gap and a weak field in the channel, in r²SCAN. r²SCAN made and undid 24 defects in it, to let it settle, and relaxed its atoms and its period. A real interface has many local structures, and this is only one model.", "method": "Plane-wave PAW DFT in our DFT code, with waves that fade out about a cutoff of 510 eV and end at 561, the one k-point (¼, ¼, ¼) and 0.01 eV of Gaussian smearing. A model of springs sketched routes for this step, with its possible partners and the sides from which they meet. A learned potential followed those, and proposed 3 routes. The meta-GGA r²SCAN took a single point at each one's top, and relaxed the ends of each, with all atoms free in a fixed lattice. It ran a climbing-image nudged elastic band of five inner images on 2 of them, and the one with about the lowest top is given, with a preference for the named bonds and for low ends. The screened hybrid HSE06 then relaxed that route's ends and band again. The values in the double range-separated hybrid HISS are single points on HSE06's structures. The values in r²SCAN+rVV10 and the GGA RPBE are single points on r²SCAN's structures. The periodic images of each stage's fitted dipole are removed by this study's own model of layered dielectrics. Every functional's start, top and end were solved with a search for lower electronic states. This is one step at one site of one model, and another mechanism can be lower. The energies have no vibrations, tunnelling or temperature.", "known_errors": "Against 10 measured activation energies of H₂'s reaction with dangling bonds and of the H's loss, with zero-point terms, HSE06 was 0.35 eV off on average (16% of their size). That missed our marks, but beat predicting no change between like cases. The others' mean misses were: HISS 0.36 eV (17%), r²SCAN 0.39 eV (18%). At the Si and Ge of a channel, its barriers counted from H₂ in the gas were on average 0.33 eV too low (21%), and its energies to free an H atom 0.48 eV too high (18%). Some of the measured barriers count from H₂ dissolved in the oxide, which could move that first error by 0.1 eV (6%) either way. Those are all in Si, SiGe, SiC or SiO₂, and no other material's, passivant's or step's energy was checked. In 162 cases drawn at random, a wider search from another seed found a top over 0.1 eV lower in r²SCAN for 11, by up to 1.05 eV (65% of its barrier). In 124 cases, VASP's r²SCAN barrier on the same structures differed by 0.01 eV on average (0.9%). A site alone was relaxed once from the clean stack's structure, with no search for lower forms. ", "notes": ["In HSE06 the program warned that an end may lie above its minimum, which would make the barrier from it too low.", "In HSE06 and r²SCAN an atom over 5 Å away moves by over 0.4 Å between the ends, so the energies may include a change in the stack itself.", "In HSE06 the path passes a well of at least 0.43 eV, so it is more than one step, and only one of its tops was climbed.", "In HSE06 the path dips at least 0.16 eV under its end on that side of the top, so the barrier from that dip is higher."], "conventions": "The reaction energy is the end's less the start's. Each is this route's own local minimum, with the reactants or the products side by side, and their lowest form can lie well under it. Atoms keep their numbers in the clean stack, but for added ones and the site's own H, which follow those, and z runs across the layers. Each near atom is given in one periodic image, so a bond may cross the cell's edge. An IAO charge is an atom's charge in our DFT code's intrinsic atomic orbitals.", "bonds_in_HSE06": {"broken": ["Si120–Si211", "O148–Hf270", "Hf155–O258", "H291–H292"], "formed": ["Si120–H291", "Al198–O258", "Si211–H292", "Hf213–O254"]}, "barrier_eV": {"HSE06": 2.65, "HISS": 2.87, "r²SCAN": 2.64, "r²SCAN+rVV10": 2.63, "RPBE": 2.66}, "reverse_barrier_eV": {"HSE06": 2.83, "HISS": 3.17, "r²SCAN": 2.86, "r²SCAN+rVV10": 2.89, "RPBE": 2.48}, "reaction_energy_eV": {"HSE06": -0.18, "HISS": -0.3, "r²SCAN": -0.23, "r²SCAN+rVV10": -0.26, "RPBE": 0.18}, "eV over the neutral site alone and H₂ in the gas": {"start": {"HSE06": 0.19, "HISS": 0.15, "r²SCAN": 0.13, "r²SCAN+rVV10": 0.03, "RPBE": 0.42}, "top": {"HSE06": 2.84, "HISS": 3.02, "r²SCAN": 2.77, "r²SCAN+rVV10": 2.66, "RPBE": 3.08}, "end": {"HSE06": 0.01, "HISS": -0.15, "r²SCAN": -0.1, "r²SCAN+rVV10": -0.23, "RPBE": 0.6}}, "agreement_of_the_functionals": {"spread_of_the_barrier": "0.24 eV, or 9% of HSE06's barrier", "all_give_the_reaction_energy_one_sign": false}, "paths": {"HSE06": {"distance_along_it_angstrom": [0.0, 2.75, 5.14, 8.03, 10.64, 13.07, 15.55], "uncorrected_energy_eV": [0.0, 0.02, 0.17, 2.64, -0.35, 0.08, -0.18], "lengths_angstrom": {"Si120–Si211": [2.4, 2.4, 2.41, 2.95, 3.5, 3.59, 3.69], "Si120–H291": [4.02, 3.77, 2.74, 1.71, 1.46, 1.46, 1.46], "O148–Hf270": [2.42, 2.42, 2.43, 2.42, 2.54, 2.86, 3.01], "Hf155–O258": [2.38, 2.37, 2.38, 2.32, 2.37, 3.22, 3.46], "Al198–O258": [3.19, 3.2, 3.16, 3.23, 3.2, 2.67, 1.99], "Si211–H292": [3.8, 4.24, 3.12, 1.91, 1.46, 1.43, 1.45], "Hf213–O254": [3.72, 3.71, 3.49, 2.3, 2.2, 2.13, 2.11], "H291–H292": [0.74, 0.74, 0.74, 1.02, 2.05, 1.82, 1.92]}}, "r²SCAN": {"distance_along_it_angstrom": [0.0, 2.15, 4.02, 5.64, 7.98, 9.7, 11.84], "uncorrected_energy_eV": [0.0, 0.01, 0.08, 0.22, 2.64, 0.15, -0.23], "lengths_angstrom": {"Si120–Si211": [2.4, 2.4, 2.41, 2.44, 2.98, 3.58, 3.67], "Si120–H291": [4.03, 3.67, 3.13, 2.69, 1.75, 1.47, 1.47], "O148–Hf270": [2.39, 2.39, 2.4, 2.47, 2.63, 2.67, 2.94], "Hf155–O258": [2.41, 2.42, 2.48, 3.05, 3.11, 3.22, 3.52], "Al198–O258": [3.15, 3.16, 3.11, 2.83, 2.62, 2.57, 1.97], "Si211–H292": [3.82, 4.14, 3.65, 2.99, 1.9, 1.43, 1.45], "Hf213–O254": [3.75, 3.75, 3.67, 3.36, 2.31, 2.11, 2.12], "H291–H292": [0.74, 0.74, 0.74, 0.74, 1.06, 1.78, 1.97]}}}, "hydrogen's_vibrations_in_r²SCAN": {"moving_atoms_with_all_others_held": ["H291", "H292"], "harmonic_modes_per_cm": {"start": [130, 207, 233, 377, 415, 4458], "top": ["1279i", 601, 1073, 1109, 1531, 1854], "end": [698, 774, 849, 1050, 2245, 2402], "H₂ in the gas": [4437]}, "zero_point_energy_to_add_eV": {"barrier": {"H": 0.022, "D": 0.015}, "top_over_H₂_in_the_gas": {"H": 0.11, "D": 0.08}, "reverse_barrier": {"H": -0.115, "D": -0.081}, "reaction_energy": {"H": 0.136, "D": 0.096}}}, "rates": {"about": "Estimates as (kT/h) exp(−barrier/kT), with any zero-point term above, and with no entropy or tunnelling. They are for atoms that already lie as at that end, so the supply of a reactant isn't in them. A barrier under 0.15 eV has none, nor has a path with no top between its ends, or an end that is held or that lies over a dip. The isotope ratio is from the harmonic partition functions of the modes above. An error of 0.1 eV is a factor of 18 at 125 °C, and of 6 at 400 °C.", "forward at 125 °C": {"log10_per_second": {"HSE06": -20.9, "HISS": -23.7, "r²SCAN": -20.8, "r²SCAN+rVV10": -20.7, "RPBE": -21.0}, "spread_in_decades": 3.0, "rate_over_that_with_D_for_every_moving_H": 2.0}, "forward at 400 °C": {"log10_per_second": {"HSE06": -6.9, "HISS": -8.5, "r²SCAN": -6.8, "r²SCAN+rVV10": -6.7, "RPBE": -6.9}, "spread_in_decades": 1.8, "rate_over_that_with_D_for_every_moving_H": 2.0}, "reverse at 125 °C": {"log10_per_second": {"r²SCAN": -21.8, "r²SCAN+rVV10": -22.2, "RPBE": -17.0}, "spread_in_decades": 5.2, "rate_over_that_with_D_for_every_moving_H": 2.9}, "reverse at 400 °C": {"log10_per_second": {"r²SCAN": -7.4, "r²SCAN+rVV10": -7.6, "RPBE": -4.6}, "spread_in_decades": 3.0, "rate_over_that_with_D_for_every_moving_H": 2.0}}, "electrons_in_HSE06": {"gap of Si, eV": 1.13, "start": {"iao_charges": {"H291": 0.0, "H292": 0.0, "Si211": 1.35, "Si120": 1.38}, "localised orbitals over the valence edge of Si": [{"eV": -3.21, "spin": "both", "filling": 1.0, "largest_shares": {"Si211": 0.17, "Si120": 0.14, "O254": 0.08, "O281": 0.08}}]}, "top": {"iao_charges": {"H291": -0.11, "H292": 0.01, "Si211": 1.24, "Si120": 1.58}, "localised orbitals over the valence edge of Si": [{"eV": -1.21, "spin": "both", "filling": 1.0, "largest_shares": {"H291": 0.23, "Si211": 0.23, "H292": 0.17, "O281": 0.07}}]}, "end": {"iao_charges": {"H291": -0.19, "H292": -0.2, "Si211": 1.57, "Si120": 1.51}}}, "ends_in_HSE06": {"start": [{"atom": "H291", "bonds_angstrom": {"H292": 0.74}}, {"atom": "H292", "bonds_angstrom": {"H291": 0.74}}, {"atom": "Si211", "bonds_angstrom": {"O167": 1.634, "O152": 1.64, "O284": 1.681, "Si120": 2.403}, "bond_angles_degrees": [104.9, 105.4, 109.2, 110.6, 112.2, 114.1]}, {"atom": "Si120", "bonds_angstrom": {"O254": 1.598, "O134": 1.646, "O281": 1.662, "Si211": 2.403}, "bond_angles_degrees": [103.4, 107.5, 109.6, 109.7, 112.2, 114.1]}], "end": [{"atom": "H291", "bonds_angstrom": {"Si120": 1.464}}, {"atom": "H292", "bonds_angstrom": {"Si211": 1.445}}, {"atom": "Si211", "bonds_angstrom": {"H292": 1.445, "O152": 1.607, "O167": 1.622, "O284": 1.666}, "bond_angles_degrees": [101.8, 107.3, 109.5, 111.5, 111.8, 114.9]}, {"atom": "Si120", "bonds_angstrom": {"H291": 1.464, "O134": 1.631, "O254": 1.636, "O281": 1.652}, "bond_angles_degrees": [99.3, 107.1, 110.3, 111.7, 111.8, 115.9]}]}, "near_atoms_in_HSE06_angstrom": {"start": {"H292": [0.68, 0.31, -3.01], "H291": [0.14, 0.69, -3.34], "Si120": [1.46, -0.12, 0.38], "Si211": [0.04, -2.01, -0.07], "O284": [-1.6, -1.68, 0.07], "O254": [0.63, 0.73, 1.45], "O134": [1.77, 0.81, -0.94], "O167": [0.26, -2.5, -1.61], "O281": [2.89, -0.57, 1.09], "Al198": [0.12, 1.95, 2.51], "O152": [0.31, -3.24, 0.98], "O215": [-1.6, -1.3, -3.03], "Si236": [-0.85, -2.7, -2.77], "Si147": [-2.89, -2.12, 0.92], "Si138": [2.33, 2.29, -1.33], "O140": [-0.97, 1.28, 3.73], "O124": [1.73, 0.6, 4.03], "O228": [1.24, 3.29, -2.0], "O156": [-1.01, -1.93, 3.79], "O170": [2.9, 2.91, 0.06], "Hf197": [-0.1, -0.41, 4.57], "Hf213": [2.66, 3.83, 1.73], "O253": [-1.89, -3.82, -2.28], "O195": [-2.45, -3.61, 1.63], "Hf173": [-0.48, -5.05, 1.35], "O102": [0.32, 2.94, -4.44], "H101": [2.82, 0.46, -4.5], "O97": [1.13, -1.32, -5.16], "Si257": [0.7, 4.04, -3.34], "O210": [-1.02, 5.42, -0.45], "Hf270": [-2.76, -2.82, 3.76], "O98": [-1.63, 1.4, -5.17], "Si90": [2.21, -0.2, -5.68], "O258": [-1.15, 3.73, 4.83], "Si91": [-0.51, 2.44, -5.74], "O148": [-4.43, -4.47, 3.17], "Hf155": [-0.92, 3.05, 7.1]}, "top, those over 0.1 Å from the start": {"H292": [0.0, 0.0, 0.0], "H291": [-0.01, 0.99, -0.24], "Si120": [1.58, 0.47, 0.12], "Si211": [-0.17, -1.9, 0.05], "O284": [-1.86, -1.7, 0.08], "O254": [1.54, 1.57, 1.35], "O134": [1.99, 1.14, -1.29], "O167": [0.19, -2.32, -1.51], "O281": [2.68, -0.62, 0.51], "Al198": [0.32, 1.81, 2.68], "O152": [0.14, -3.19, 1.02], "O215": [-1.64, -1.21, -3.02], "Si236": [-0.85, -2.58, -2.72], "Si147": [-3.13, -2.18, 0.93], "Si138": [2.49, 2.66, -1.57], "O140": [-1.02, 1.11, 3.68], "O124": [1.49, 0.54, 3.78], "O228": [1.3, 3.61, -2.07], "O156": [-1.12, -2.06, 3.76], "O170": [3.11, 3.24, -0.19], "Hf197": [-0.2, -0.57, 4.56], "Hf213": [2.48, 3.65, 1.61], "O195": [-2.62, -3.66, 1.62], "H101": [2.88, 0.54, -4.5], "O97": [1.17, -1.22, -5.15], "Si257": [0.71, 4.21, -3.45], "Hf270": [-2.88, -2.94, 3.76], "O258": [-1.21, 3.61, 4.88], "O148": [-4.48, -4.66, 3.17], "Hf155": [-0.99, 2.97, 7.1]}, "end, those over 0.1 Å from the start": {"H292": [0.7, -1.18, -0.31], "H291": [0.39, 0.0, 1.18], "Si120": [1.64, 0.66, 0.83], "Si211": [-0.17, -2.34, -0.32], "O284": [-1.77, -1.9, -0.15], "O254": [1.49, 2.02, 1.73], "O134": [1.78, 1.13, -0.73], "O167": [0.07, -2.92, -1.81], "O281": [2.93, -0.25, 1.3], "Al198": [0.07, 2.7, 2.85], "O152": [0.18, -3.36, 0.87], "Si236": [-1.06, -2.83, -2.97], "Si147": [-2.99, -2.17, 0.87], "Si138": [2.38, 2.54, -1.33], "O140": [-0.83, 1.46, 3.73], "O124": [1.91, 0.76, 4.11], "O228": [1.24, 3.47, -1.99], "O156": [-0.76, -1.62, 3.7], "O170": [3.12, 3.26, -0.09], "Hf197": [0.07, -0.13, 4.63], "O253": [-2.17, -3.9, -2.54], "O195": [-2.56, -3.6, 1.69], "Hf173": [-0.55, -5.17, 1.3], "H101": [2.71, 0.42, -4.45], "O97": [1.02, -1.34, -5.16], "O210": [-1.16, 5.54, -0.52], "Hf270": [-2.37, -2.64, 3.68], "O258": [-1.05, 3.95, 3.92], "O148": [-4.58, -4.61, 3.14], "Hf155": [-0.82, 2.97, 7.23]}}, "other_routes_in_r²SCAN": ["Its top lies 0.97 eV under the given one's, and in it Si211–H291 also forms and Si211–H292 doesn't change as named."], "run_times": ["r²SCAN relaxation in our DFT code (290 atoms): 184 s on 16 vCPUs (AMD EPYC).", "r²SCAN single point with a search for lower states in our DFT code, 5 runs (289 to 291 atoms): 177 to 569 s each on 32 vCPUs (AMD EPYC, Intel Xeon).", "sketches of the reaction's routes from a model of springs: 4 s on 2 vCPUs (AMD EPYC).", "searches for saddles and their ends with a learned potential, and not DFT (291 atoms): 72 s on one shared H100.", "r²SCAN single point in our DFT code, 3 runs (291 atoms): 158 to 200 s each on 16 vCPUs (AMD EPYC 9755, Intel Xeon).", "r²SCAN relaxation of a reaction's end in our DFT code, 7 runs (289 to 291 atoms): 256 to 613 s each on 16 vCPUs (AMD EPYC, AMD EPYC 9755, Intel Xeon).", "r²SCAN elastic band in our DFT code, 2 runs (291 atoms): 2,348 to 3,088 s each on 32 vCPUs (AMD EPYC, Intel Xeon).", "HSE06 relaxation in our DFT code (290 atoms): 755 s on 32 vCPUs (AMD EPYC).", "HSE06 single point with a search for lower states in our DFT code (290 atoms): 77 s on one H200.", "HSE06 relaxation of a reaction's end in our DFT code, 2 runs (291 atoms): 373 to 535 s each on 32 vCPUs (AMD EPYC).", "HSE06 elastic band in our DFT code (291 atoms): 421 s on one H100.", "HSE06 single point with a search for lower states in our DFT code, 4 runs (289 to 291 atoms): 72 to 74 s each on one H100.", "HSE06 relaxation of a reaction's end in our DFT code (289 atoms): 32 s on one H100.", "HISS single point with a search for lower states in our DFT code, 4 runs (289 to 291 atoms): 92 to 100 s each on one H100.", "HISS single point with a search for lower states in our DFT code (290 atoms): 97 s on one H200.", "RPBE single point with a search for lower states in our DFT code, 5 runs (289 to 291 atoms): 84 to 168 s each on 32 vCPUs (AMD EPYC, Intel Xeon).", "r²SCAN+rVV10 single point with a search for lower states in our DFT code, 5 runs (289 to 291 atoms): 115 to 333 s each on 32 vCPUs (AMD EPYC, Intel Xeon).", "r²SCAN displacements of hydrogen in our DFT code, 3 runs (291 atoms): 593 to 1,112 s each on 16 vCPUs (AMD EPYC, AMD EPYC 9755, Intel Xeon)."]}